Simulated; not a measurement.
{"formula": "AgCuRhO4", "space_group": "Imma", "property": "Bader charges", "method": {"name": "r²SCAN+U (U = 3 eV on Cu), with Bader's analysis of the density", "program": "our DFT code", "known_error": "In our tests on over 100 crystals, our DFT code's and VASP's mean charges of an element differed by 0.01 e in the median, and by about 0.3 e at most, in perchlorates, where our DFT code's match a calculation with all the electrons."}, "notes": ["Sites are numbered by element in the order of the structure's list, and are given only where an element's atoms differ by 0.05 e or more.", "A Bader charge is not an oxidation state: in a salt it's usually smaller, and in an alloy it also counts how the atoms share the space.", "Our own script averages the atoms' charges, and gives any maximum of the density on a bond between two like atoms of a non-metal or metalloid to those atoms.", "Electrons between the atoms, as in an electride, count as an atom's unless the density has a maximum there.", "The remaining notes are on the crystal's structure and ground state.", "r²SCAN+U can choose the wrong magnetic order, or give one to a crystal that really has none."], "caution": "The crystal's structure or ground state is in some doubt; see the notes after the results.", "values": {"mean_charges_e": {"Ag": 0.85, "Cu": 1.2, "Rh": 1.68, "O": -0.93}, "charges_of_unlike_sites_e": {"O1": -0.97, "O2": -0.89}, "mean_basin_volumes_Å3": {"Ag": 17.8, "Cu": 10.0, "Rh": 10.8, "O": 11.3}}, "structure": {"cell": {"a": 5.657, "b": 6.086, "c": 9.74}, "sites": [["Ag", "4e", 0, 0.25, 0.6648], ["Cu", "4c", 0.25, 0.25, 0.25], ["Rh", "4a", 0, 0, 0], ["O", "8h", 0, 0.0444, 0.203], ["O", "8i", 0.2212, 0.25, 0.9904]], "relaxed_in": "r²SCAN+U (U = 3 eV on Cu)", "starting_structure": "a calculated one from the Alexandria database"}, "ground_state": {"method": "r²SCAN+U", "program": "our DFT code", "energy_above_hull_meV_per_atom": 68, "magnetic_order": "ferrimagnetic"}, "notes_on_the_results": {"notes": ["The remaining notes are on the crystal's structure and ground state.", "The crystal comes out as a metal with its U, which suits insulators: a U favours moments, and an order of charges or orbitals that would open a gap can be missed.", "The ground state leaves out spin–orbit coupling, which is strong on Rh, and can change or remove the moments, and with them the order and any gap."]}, "run_times": {"this_property": ["Our DFT code, r²SCAN+U single point with Bader charges (14 atoms, 576 k-points, spin-polarised): 57 s on 16 vCPUs (AMD EPYC)."]}}